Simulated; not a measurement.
{"formula": "Ir3Si", "space_group": "I4/mcm", "property": "dilute substitutional solute", "of": {"solute": "Co"}, "method": {"name": "r²SCAN supercell, relaxed in a fixed cell and corrected for its strain", "program": "dft", "known_error": "In pure non-magnetic metals, plain r²SCAN missed 22 measured heats of solution by 0.13 eV on average and up to 0.5, 32 changes of volume by 0.6 Å³ and up to 3.8, with transition metals' the worst, and 18 bindings with a vacancy by 0.07 eV and up to 0.2, and all three heats at saturation were 0.3 to 0.7 eV too high; no compound was checked."}, "notes": ["One atom of Co took the place of one of Ir or Si in a supercell of 64 atoms that repeats every 10.5 Å, and the atoms were relaxed in the fixed cell. Each of three unlike sites was calculated.", "An element's sites are numbered in the order in which the structure lists them.", "The values leave out spin–orbit coupling."], "values": {"replaces": "Ir", "site": ["Ir", "4a", 0, 0, 0.25], "heat_of_solution_from_its_element_eV": 0.26, "chemical_potential_of_the_replaced_atom_for_that_heat_from_its_element_eV": 0.0, "heat_of_solution_at_saturation_eV": 0.26, "change_of_volume_Å3_per_solute_atom": -1.9, "solute_moment_μB": 1.8}, "structure": {"cell": {"a": 5.244, "c": 7.978}, "sites": [["Ir", "4a", 0, 0, 0.25], ["Ir", "8h", 0.184, 0.684, 0], ["Si", "4b", 0, 0.5, 0.25]], "relaxed_in": "r²SCAN", "starting_structure": "a calculated one from the Materials Project"}, "ground_state": {"method": "r²SCAN", "program": "dft", "energy_above_hull_meV_per_atom": 29, "magnetic_order": "none"}, "notes_on_the_results": {"notes": ["Its heat of solution on Ir1 is 0.26 eV, counted from ferromagnetic fcc Co (space group Fm-3m, lower in r²SCAN than its usual form). By these energies the host lies above a mixture of other phases, and so can't grow in equilibrium. The conditions that those would set stand in for its growth, with a chemical potential, counted from the element at 0 K, of 0.00 eV for Ir. The heat would be 0.34 eV on Ir2 and 0.92 eV on Si. None of the compounds of Co that were calculated would form first in that growth, so the heat at saturation is the same. The higher the heat at saturation, the less dissolves. The host lies 29 meV per atom above its competing phases of other formulas, and is taken as level with them for the chemical potentials, which is a convention: setting them by the host and some of those phases could move a heat by many times that much. r²SCAN puts the magnetic metal Co too low in energy beside many of its compounds, so a heat that is counted from it may be some tenths of an eV too high, above all where the solute loses its moment.", "With the Co on Ir1, relaxing moves the nearest atoms: 4 Si by 0.03 Å outwards; 8 Ir by 0.04 Å inwards. The Co stays on the site, and as nearest neighbours has 4 Si at 2.65 Å and 8 Ir at 2.73 Å. By the cell's stress and the host's bulk modulus, each atom of Co would shrink the crystal by 1.9 Å³, or 14% of a mean atom's volume. The Co has a moment of 1.78 μB. A real solute's may fluctuate or be screened, which this calculation can't show, and its size and heat depend on it. The cell has a net moment of 1.82 μB, along the solute's.", "On Ir2 the Co would change the volume by −2.8 Å³, has a moment of 1.60 μB, and has 2 Si at 2.38 Å and 9 Ir at 2.66 to 2.74 Å. On Si it would change the volume by +0.5 Å³, has a moment of 2.23 μB, and has 8 Ir at 2.46 to 2.62 Å.", "No site between the atoms was calculated. Each cell was relaxed again after the Co had been pushed 0.3 Å off its place, so that no symmetry could hold it. That gained no more than 0.02 eV. A lower form may still have been missed. Zero-point motion and the entropy of vibrations are left out."]}, "run_times": {"this_property": ["Choice of a supercell: 4 s on 16 vCPUs (AMD EPYC).", "r²SCAN single point (8 atoms, 1,600 k-points): 16 s on 4 vCPUs (AMD EPYC).", "r²SCAN single point, 2 runs (8 atoms, 1,600 k-points): 17 to 18 s each on 4 vCPUs (AMD EPYC).", "r²SCAN single point, 6 runs (64 atoms, spin-polarised): from 39 s (16 k-points) to 5.8 min (200 k-points) on 16 vCPUs (AMD EPYC), summing to 16 min.", "r²SCAN relaxation in a fixed cell, 12 runs (64 atoms, 16 k-points): from 23 s (4 steps) to 4.0 min (spin-polarised, 6 steps) on 16 vCPUs (AMD EPYC), summing to 16 min.", "Together these used 8.8 vCPU-hours.", "Its runs, timed or not, include those on the perfect crystal, but not any shared ones behind its elements' energies and its competing phases."]}}